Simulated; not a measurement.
{"formula": "LiGa(SeO3)2", "space_group": "I-42d", "property": "dielectric response", "method": {"name": "r²SCAN perturbation theory, at 0 K", "program": "dft", "known_error": "In our tests against measurements, in r²SCAN, electronic permittivities of main-group and closed-shell compounds were typically 4% too high (65 crystals), and static ones under 20 were 4% off (85, mostly measured at room temperature)."}, "notes": ["The indices and the reflectance, at normal incidence, hold well below the gap and above the vibrations, and the polarisability is by Clausius and Mossotti's relation. A single permittivity is a mean over directions, and the single index and the reflectance follow from the mean electronic permittivity. The principal indices are listed lowest first, and the birefringence is their spread.", "Tensors have x along a and y in the plane of a and b, and a Born tensor is that of the atom at its site's listed position, with a row for each direction of the field. An element's sites are numbered in the structure's order.", "The listed frequencies are harmonic, at Γ and transverse, with each degenerate set given once. Stability away from Γ wasn't calculated.", "The static permittivity is for a cell that keeps its shape, so it leaves out any part from a piezoelectric strain.", "The remaining notes are on the crystal's structure and ground state.", "The gap in r²SCAN is typically 20 to 30% too narrow, by our tests."], "structure": {"cell": {"a": 10.565, "c": 9.878}, "sites": [["Li", "8d", 0.0645, 0.25, 0.125], ["Ga", "8d", 0.788, 0.25, 0.125], ["Se", "16e", 0.0536, 0.7254, 0.841], ["O", "16e", 0.0726, 0.7061, 0.253], ["O", "16e", 0.0825, 0.2046, 0.7906], ["O", "16e", 0.1596, 0.6827, 0.4978]], "relaxed_in": "r²SCAN", "starting_structure": "a measured one from the Crystallography Open Database"}, "values": {"static_permittivity": 7.16, "electronic_permittivity": 3.13, "ionic_permittivity": 4.03, "refractive_index": 1.77, "principal_refractive_indices": [1.748, 1.748, 1.809], "birefringence": 0.061, "reflectance_below_the_gap": 0.077, "electronic_polarisability_Å3_per_formula_unit": 13.6, "static_permittivity_tensor": [[6.64, 0, 0], [0, 6.64, 0], [0, 0, 8.19]], "electronic_permittivity_tensor": [[3.05, 0, 0], [0, 3.05, 0], [0, 0, 3.27]], "born_charges_e": [{"site": "Li", "mean": 1.06, "tensor": [[1.26, 0, 0], [0, 0.9, -0.2], [0, 0.08, 1.03]]}, {"site": "Ga", "mean": 3.67, "tensor": [[3.53, 0, 0], [0, 3.66, -0.91], [0, 0.79, 3.82]]}, {"site": "Se", "mean": 2.69, "tensor": [[3.53, 0.07, 0.39], [0.02, 1.47, -0.32], [-0.33, -0.12, 3.06]]}, {"site": "O1", "mean": -1.68, "tensor": [[-1.53, 0.19, 0.66], [-0.04, -0.95, -0.04], [0.38, -0.44, -2.57]]}, {"site": "O2", "mean": -1.71, "tensor": [[-2.93, 0.8, 0.19], [0.18, -1.01, -0.1], [0.33, -0.17, -1.2]]}, {"site": "O3", "mean": -1.66, "tensor": [[-1.97, 0.71, -0.74], [0.24, -1.29, 0.21], [-0.91, 0.44, -1.72]]}], "infrared_active_frequencies_cm-1": [47, 87, 93, 120, 126, 137, 143, 151, 184, 185, 198, 219, 225, 227, 239, 244, 262, 266, 267, 292, 313, 316, 329, 421, 424, 427, 463, 464, 471, 472, 482, 495, 502, 520, 535, 661, 698, 699, 711, 735, 799, 822, 835, 850], "permittivity_that_each_adds": [0.03, 0.07, 0.0, 0.06, 0.01, 0.07, 0.24, 0.04, 0.16, 0.07, 0.0, 0.12, 0.0, 0.4, 0.0, 0.16, 0.03, 0.03, 0.18, 0.15, 0.34, 0.28, 0.12, 0.0, 0.05, 0.02, 0.11, 0.0, 0.01, 0.08, 0.05, 0.37, 0.0, 0.06, 0.0, 0.0, 0.24, 0.04, 0.08, 0.31, 0.0, 0.0, 0.02, 0.0], "other_optical_frequencies_cm-1": [58, 84, 92, 102, 131, 138, 140, 153, 154, 158, 171, 185, 198, 202, 229, 231, 239, 255, 276, 298, 327, 327, 344, 414, 417, 455, 467, 473, 475, 483, 485, 502, 526, 528, 529, 691, 699, 719, 722, 725, 812, 838, 850, 853], "highest_polar_longitudinal_frequency_cm-1": 856}, "ground_state": {"method": "r²SCAN", "program": "dft", "energy_above_hull_meV_per_atom": 0, "magnetic_order": "none"}, "notes_on_the_results": {"notes": ["Of the 4.03 that the ions add to the mean permittivity, 0.40 comes from the vibration at 227 cm⁻¹ (kinetic energy 84% O), 0.37 from that at 495 cm⁻¹ (56% O and 37% Li) and 0.34 from that at 313 cm⁻¹ (80% O and 14% Ga). The lowest vibration that adds 0.1 or more is at 143 cm⁻¹ (63% Se and 30% O), and adds 0.24. The polar vibrations' mean frequency, weighted by what each adds and taken over inverse squares, is 241 cm⁻¹. That leaves out those under 87 cm⁻¹, which together add only 0.03.", "The lowest optical vibration's kinetic energy is 59% Se and 38% O, and the highest one's 85% O and 13% Se."]}, "run_times": {"this_property": ["r²SCAN DFPT Γ-point phonons, permittivity and Born charges with their ground state (40 atoms, 3×3×3 k-mesh, further k-points of its own for the field's response): 4.3 min on 16 vCPUs (Intel Xeon)."]}}